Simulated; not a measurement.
{"formula": "NaCe4S5", "space_group": "I4/m", "property": "plasma frequency and Fermi velocity", "method": {"name": "r²SCAN", "program": "The DFT code and BoltzTraP2 26.3.1", "known_error": "In our tests on 28 metals, its plasma frequencies missed the measured ones by 13% in the median and were mostly too high, most of all in the magnets Fe and FeSn, at 1.7 and 2.6 times the measured."}, "notes": ["BoltzTraP2 interpolated the bands from 2317 irreducible k-points. The sums over the Fermi surface are at 300 K, without spin–orbit coupling. The plasma frequency is Drude's, unscreened. All electrons are taken to have one mean free path λ, which isn't calculated. Correlations that make electrons heavier are left out.", "These are the figures of the magnetic order that is given, and can change much with that order.", "Where Ce's 4f states lie at the Fermi level, their correlation can make the real velocity and plasma frequency far lower.", "The remaining notes are on the crystal's structure and ground state.", "r²SCAN leaves the 4f electron of trivalent Ce at the Fermi level, which can make an insulator a metal. A partly filled 4f shell has several states in r²SCAN, and a calculation can end in one that is up to 0.1 eV per atom above the lowest.", "r²SCAN can give a metal moments that are too large, or that the real one lacks, and can choose the wrong order."], "caution": "The crystal's structure or ground state is in some doubt; see the notes after the results.", "values": {"plasma_frequency_eV": 2.99, "rms_fermi_velocity_1e5_m_per_s": 3.92, "resistivity_times_mean_free_path_1e-16_ohm_m2": 22.8, "lowest_plasma_frequency_eV": 2.56, "highest_plasma_frequency_eV": 3.7, "resistivity_times_mean_free_path_along_best_axis_1e-16_ohm_m2": 14.6, "resistivity_times_mean_free_path_along_worst_axis_1e-16_ohm_m2": 31.7, "spin_polarisation_of_current_percent": -14}, "structure": {"cell": {"a": 9.178, "c": 5.791}, "sites": [["Na", "2a", 0, 0, 0], ["Ce", "8h", 0.2013, 0.3984, 0], ["S", "2b", 0, 0, 0.5], ["S", "8h", 0.0989, 0.7004, 0]], "relaxed_in": "r²SCAN", "starting_structure": "a calculated one from the Alexandria database"}, "ground_state": {"method": "r²SCAN", "program": "dft", "energy_above_hull_meV_per_atom": 13, "magnetic_order": "ferrimagnetic", "kind_of_order_is_decided_in_this_method": false}, "notes_on_the_results": {"notes": ["The plasma frequency is 2.56 eV in the ab plane and 3.70 along c, with a root mean square of 2.99.", "The resistivity times λ is 31.7 × 10⁻¹⁶ Ω m² in the ab plane and 14.6 along c, with a harmonic mean of 22.8.", "The mean plasma frequency is 1.96 eV for the majority spin and 2.26 eV for the minority spin, which add in squares. In these sums the two spins have 0.31 and 0.23 states per eV and atom, with root-mean-square velocities of 3.40 and 4.51 × 10⁵ m/s. With one relaxation time, the current's spin polarisation is 14%, in favour of the minority spin.", "The remaining notes are on the crystal's structure and ground state.", "The magnetic order is undecided, since the lowest states are too close to rank with confidence."]}, "run_times": {"this_property": ["r²SCAN single point with band energies, 35 runs (20 atoms, 180 k-points, spin-polarised): from 4.0 min (bands at 124 k-points) to 61 min (bands at 50 k-points) on 16 vCPUs, summing to 14 h.", "BoltzTraP2, band interpolation and Boltzmann transport, 5 runs (20 atoms, 26 bands): from 5 s (50 irreducible k-points) to 36 s (2,317 irreducible k-points) on 4 vCPUs, summing to 64 s.", "r²SCAN single point with band energies, with its SCF unconverged, 2 runs (20 atoms, 180 k-points, spin-polarised): 3.2 min (bands at 386 k-points) and 3.9 min (bands at 319 k-points) on 16 vCPUs (AMD EPYC).", "Together these used 222 vCPU-hours."]}}